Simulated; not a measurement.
{"property": "binding of a point defect to a dislocation", "host": "GaAs", "host_structure": "zinc-blende", "dislocation": "perfect screw dislocation", "burgers_vector": "1/2⟨110⟩, 4.01 Å long", "line": "⟨110⟩", "form": "glide set, reconstructed with a double period, which in r²SCAN lies 0.04 eV/Å above the lowest form found", "defect": "P in place of As", "series": ["Substitutes for As, and its vacancy, at the perfect screw dislocation (glide set) in GaAs, by defect", "P in place of As at the dislocations of GaAs, by dislocation"], "definition": "The defect's energy in the perfect crystal less that at its best place found at the core, each over the same cell without it, so that a positive value means attraction. The defect is defined by the atoms added and removed, and may take any shape. The main value has the Fermi level at the middle of each method's own gap, and on each side the charge that HSE06 makes stable there, among those found. The cores' own bands keep their filling.", "cell": "A periodic cell of 576 atoms, 16.0 Å long along the line, has two straight dislocations of opposite sign. Each lies 20 Å from the nearest other, and the cell was strained to cancel its mean stress, except along the line. They were begun undissociated, and the cell is too small for widely split partials. One dislocation takes the defect.", "method": "Plane-wave PAW DFT in our DFT code, at 0 K, with no vibrations or spin–orbit coupling. Every run has a cutoff of 330 eV (the middle of its fade, and below the program's default for many elements), with our DFT code's larger frozen core for As, and Gaussian smearing of 0.01 eV. r²SCAN relaxed the structures, at its own lattice. The values in HSE06 and a dielectric-dependent r²SCAN hybrid (8.6% exact exchange, which is 1/ε∞ in r²SCAN) are single points on those. Each supercell's energy follows our DFT code's search for lower electronic states, magnetic ones included. The reference is a perfect supercell of 576 atoms with the same length along the line. Forces are under 0.02 eV/Å, at the k-point (¼, ¼, ¼). Charged cells have Kumagai and Oba's correction, with r²SCAN's static permittivity (a mean of 13.7), and the two cells are aligned by the potential at the atoms farthest from the cores. A charge counts only where our own test finds its carriers bound to the defect, and not spread through the cell or along a core. A carrier that only a hybrid's own relaxation would trap is missed.", "search": "At the core the learned potential PET-MAD made 63 relaxations, from unlike sites and from random leaps. At each charge of the main search another learned potential relaxed 43 starts. DFT relaxed 24 structures: the lowest of those and some sites picked for their strain or bonding, and at other charges its own lowest and some with a bond opened. The perfect crystal was searched likewise, with 3 in DFT.", "known_errors": "This kind of calculation missed its small check against measurements. In Si, r²SCAN binds neutral O 44% and neutral B 90% more strongly than measured, and neutral Au 53% more weakly, though measurements average over sites. A weaker check of sites, mostly against images of nitride alloys, passed with 9 of 10: in eight cases in GaN, AlN and diamond (four from one experiment) r²SCAN puts the solute on the observed side of the core, as its size alone would, and in GaN it picks the dislocation that gathers more Al, but not the one that gathers more Mg. Binding energies in other hosts, and the charge levels, are unchecked. In 15 repeats, a cell with 1.8 times the atoms changed r²SCAN's binding by 0.025 eV (3%) on average, and by up to 0.08 eV (20%) for a charged dopant in GaAs. In 5, a longer line changed it by 0.016 eV (1%) on average. In 29 random cases, two searches from different seeds, one twice as wide and neither with exchanges of atoms, gave main values within 0.05 eV in 25. For a vacancy and an interstitial in SiC they differed by 0.6 and 0.7 eV (19 and 66%). In 6 cases the energy at some charge differed by over 0.1 eV, so the other charges and the levels are less sure. On 67 bindings in 14 semiconductors, r²SCAN in VASP differed by 0.024 eV (2%) on average, and at most by 0.18 eV (43%), for Cu in InP. That leaves out five in which VASP ended in another spin state, and those in which it gave no value. In 58 tests of r²SCAN, PBEsol and RPBE on small cells, these settings gave forces within 0.5% of those at 600 eV with the default cores.", "charge": {"at_the_core": 0, "in_the_perfect_crystal": 0}, "binding_energy_eV": {"r²SCAN": 0.05, "HSE06": 0.05, "dielectric-dependent r²SCAN hybrid": 0.06}, "agreement": "All find attraction. They span 0.01 eV, or 19% of their mean size.", "by_charge": {"+2": {"r²SCAN at the core": "3 Ga + 1 As at 2.32–2.55 Å, 0.0 μB, but not stable while the clean core is neutral, so the core itself may hold these carriers", "r²SCAN in the perfect crystal": "leaves holes in a band"}, "0": {"r²SCAN at the core": "4 Ga at 2.34–2.42 Å, 0.0 μB", "r²SCAN in the perfect crystal": "4 Ga at 2.39 Å, 0.0 μB", "binding_eV": {"r²SCAN": 0.05, "HSE06": 0.05}}, "−1": {"r²SCAN at the core": "4 Ga at 2.35–2.42 Å, 1.0 μB, but not stable while the clean core is neutral, so the core itself may hold these carriers", "r²SCAN in the perfect crystal": "not calculated"}, "−2": {"r²SCAN at the core": "4 Ga at 2.34–2.42 Å, 0.0 μB, but not stable while the clean core is neutral, so the core itself may hold these carriers", "r²SCAN in the perfect crystal": "leaves electrons in a band"}}, "charge_levels": {"about": "Transitions between the charges that count, in eV above the perfect crystal's valence edge, so with no shallow, hydrogen-like ones. HSE06 has only the charges that r²SCAN makes stable in or near its gap, at the core or in the crystal. The core's are given only within the window in which the clean core stays neutral, as judged by the clean array's bands and by opening a bond to trap two carriers. Here it's narrowed by a deeper trap, which separate runs found by relaxing a guest's charged form without the guest.", "r²SCAN": {"crystal's_gap": 0.96, "in_the_perfect_crystal": "none found", "window": [0.14, 0.79], "at_the_core": "none found", "binding_eV_with_the_Fermi_level_at_the_window's_ends": [0.05, 0.05]}, "HSE06": {"crystal's_gap": 1.36, "in_the_perfect_crystal": "none found", "window": [0.17, 1.1], "at_the_core": "none found", "binding_eV_with_the_Fermi_level_at_the_window's_ends": [0.05, 0.05]}}, "by_place": {"about": "r²SCAN's binding at each unlike place that it relaxed, with the charge 0 there and in the perfect crystal.", "columns": ["x from the core's middle (Å)", "y", "the clean site's volume (% over the crystal's)", "nearest atoms", "binding (eV)"], "rows": [[4.1, -0.4, -3.6, "4 Ga at 2.34–2.42 Å", 0.05], [1.8, -3.7, -3.3, "4 Ga at 2.35–2.41 Å", 0.05], [-3.3, -0.2, 0.1, "4 Ga at 2.35–2.43 Å", 0.01], [-4.4, 3.1, 0.0, "4 Ga at 2.38–2.40 Å", 0.0], [-9.9, -10.1, 0.2, "4 Ga at 2.39 Å", -0.01, "between the dislocations"], [0.6, -0.4, 5.5, "3 Ga + 1 As at 2.36–2.49 Å", -0.13], [0.6, -0.4, 5.6, "3 Ga + 1 As at 2.37–2.49 Å", -0.13]]}, "structures_in_r²SCAN": {"about": "Of the main states. Atoms are given in Å from the guest, with z along the line, and at the core y normal to {111}. The crystal's nearest neighbours are 2.45 Å apart. A Löwdin charge depends on its basis, and suits only a comparison of the two places.", "clean_core": {"period_ang": 8.02, "in_8.02_ang_of_line": {"rings_of_3_4_5_or_7_atoms": {"5": 4, "7": 8}, "atoms_without_their_four_usual_neighbours": {"As bonded to 1 As and 3 Ga": 2, "Ga bonded to 3 As and 1 Ga": 2}}, "shortest_and_longest_bonds_ang": {"Ga–As": [2.39, 2.62], "As–As": [2.59, 2.59], "Ga–Ga": [2.61, 2.61]}, "least_and_greatest_bond_angle_deg": [91, 127]}, "at_the_core": {"ang_from_the_core's_middle": 4.1, "clean_site's_Voronoi_volume_percent_over_the_crystal's": -3.6, "clean_site's_neighbours": {"Ga": 4}, "electron's_potential_energy_at_the_clean_site_over_the_far_atoms'_eV": 0.05, "nearest_atoms": "4 Ga at 2.34–2.42 Å", "ang_off_its_site": 0.02, "host_atoms_that_moved_over_0.3_bonds": 0, "Lowdin_charge_e": -0.08, "moment_added_to_the_cell_muB": 0.0, "atoms": ["P 0.00 0.00 0.00", "Ga 2.18 0.85 0.09", "Ga -1.20 0.85 -1.83", "Ga -0.05 -2.38 -0.32", "Ga -1.29 0.80 1.88", "As -3.47 -0.09 0.97", "As -1.44 3.28 -1.28", "As -3.45 -0.06 -1.61", "As 1.08 -3.24 1.68", "As 3.31 0.05 -1.97", "As 3.31 0.04 2.08", "As 2.06 3.30 0.46", "As -0.23 0.02 3.98", "As -0.24 0.02 -4.01", "As -2.31 -3.37 -0.64", "As 1.09 -3.24 -2.34", "Ga -0.09 -2.42 3.68"]}, "in_the_perfect_crystal": {"nearest_atoms": "4 Ga at 2.39 Å", "ang_off_its_site": 0.0, "host_atoms_that_moved_over_0.3_bonds": 0, "Lowdin_charge_e": -0.07, "moment_added_to_the_cell_muB": 0.0, "relaxation_volume_from_the_cell's_pressure_ang3": -5.4, "atoms": ["P 0.00 0.00 0.00", "Ga 0.00 -2.39 0.00", "Ga 2.25 0.80 0.00", "Ga -1.12 0.79 -1.95", "Ga -1.13 0.80 1.95", "As -1.15 3.26 -1.99", "As -1.15 3.26 1.99", "As -3.45 0.00 -1.99", "As 1.15 -3.26 1.99", "As 2.30 3.26 0.00", "As 3.45 0.00 1.99", "As -3.45 0.00 1.99", "As 1.15 -3.26 -1.99", "As -2.30 -3.26 0.00", "As 3.45 0.00 -1.99", "As 0.00 0.00 3.99", "As 0.00 0.00 -3.99"]}}, "run_times": ["r²SCAN relaxation of the host alone in the dipole's cell, with a search for lower electronic states, in our DFT code (576 atoms): 50 s on one H100.", "a search of a defect's sites and shapes, with the learned potential PET-MAD, 2 runs (576 atoms): 249 to 257 s each on 16 vCPUs (AMD EPYC).", "r²SCAN relaxation of the defect in the dipole's cell, with a search for lower electronic states, in our DFT code, 24 runs (576 atoms): 46 to 353 s each on one H100.", "relaxations with a learned potential, and not DFT, 7 runs (576 atoms): 3 to 6 s each on one shared H100.", "r²SCAN relaxation of the host after the guest has left, in the dipole's cell, with a search for lower electronic states, in our DFT code (576 atoms): 70 s on one H100.", "HSE06 single point of the defect in the dipole's cell, with a search for lower electronic states, in our DFT code, 4 runs (576 atoms): 98 to 109 s each on one H100.", "HSE06 single point of the host alone in the dipole's cell, with a search for lower electronic states, in our DFT code (576 atoms): 85 s on one H200.", "r²SCAN relaxation of carriers that the clean core traps, in the dipole's cell, with a search for lower electronic states, in our DFT code, 3 runs (576 atoms): 52 to 392 s each on one H200.", "HSE06 single point of carriers that the clean core traps, in the dipole's cell, with a search for lower electronic states, in our DFT code, 2 runs (576 atoms): 87 to 94 s each on one H200.", "r²SCAN relaxation of carriers that the clean core traps, in the dipole's cell, with a search for lower electronic states, in our DFT code (576 atoms): 57 s on one H100.", "dielectric-dependent r²SCAN hybrid single point of the defect in the dipole's cell, with a search for lower electronic states, in our DFT code (576 atoms): 129 s on one H100.", "dielectric-dependent r²SCAN hybrid single point of the host alone in the dipole's cell, with a search for lower electronic states, in our DFT code (576 atoms): 117 s on one H200.", "r²SCAN relaxation of the host alone in the perfect supercell, with a search for lower electronic states, in our DFT code (576 atoms): 41 s on one H100.", "r²SCAN relaxation of the defect in the perfect supercell, with a search for lower electronic states, in our DFT code, 3 runs (576 atoms): 44 to 58 s each on one H100.", "HSE06 single point of the defect in the perfect supercell, with a search for lower electronic states, in our DFT code (576 atoms): 99 s on one H100.", "HSE06 single point of the host alone in the perfect supercell, with a search for lower electronic states, in our DFT code (576 atoms): 87 s on one H200.", "dielectric-dependent r²SCAN hybrid single point of the defect in the perfect supercell, with a search for lower electronic states, in our DFT code (576 atoms): 128 s on one H100.", "dielectric-dependent r²SCAN hybrid single point of the host alone in the perfect supercell, with a search for lower electronic states, in our DFT code (576 atoms): 114 s on one H200."]}